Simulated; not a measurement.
{"formula": "Cs3ThPu2Se6", "space_group": "C2/m", "property": "electric field gradients and quadrupole couplings", "method": {"name": "r²SCAN+rVV10", "program": "dft", "known_error": "In our tests on 74 crystals, none a known magnet or with a U, 83 quadrupole couplings lay typically 10% from the measured ones, but small ones can be far off, and in four salts with nearly degenerate d orbitals Fe's Mössbauer splittings were mostly 1.6 to 3 times too large."}, "notes": ["The gradients are for atoms at rest. Vzz is the tensor's principal value of largest size. A coupling is the size of eQVzz/h, for the isotope's tabulated quadrupole moment Q (Stone, IAEA, INDC(NDS)-0833, 2021). A site's number counts its element's sites in the structure's order.", "Spin–orbit coupling is left out, which can move the gradients at and beside Th and Pu. In our tests it moved some heavy elements' by next to nothing, and Bi's in Bi₂Se₃ by over half.", "We haven't compared a gradient at Th with measurement, so the known error doesn't cover it.", "The gradients are those of the magnetic state, whose order, uneven filling of the orbitals or slight distortion can give a site a gradient or an asymmetry that the structure's symmetry forbids. Where it makes a site's atoms differ, the largest is given. An NQR line leaves out the hyperfine field of that order, which would split it.", "The remaining notes are on the crystal's structure and ground state.", "A partly filled 5f shell has several states in r²SCAN, and a calculation can end in one that is up to 0.1 eV per atom above the lowest, with another gap and another ranking of the magnetic orders. In our tests, r²SCAN's volumes for metals with moments on plutonium ran from 6% too small to 10% too large.", "The ground state's moments on plutonium are the spins alone, without the orbital moments that spin–orbit coupling brings. The real moments on plutonium, and their order, may be quite different, and in many such metals they vanish.", "r²SCAN+rVV10 can give a metal moments that are too large, or that the real one lacks, and can choose the wrong order."], "caution": "Some of these results are doubtful; see the notes after them.", "structure": {"cell": {"a": 7.532, "b": 13.104, "c": 8.688, "beta": 106.89}, "sites": [["Cs", "2a", 0, 0, 0], ["Cs", "4g", 0, 0.331, 0], ["Th", "2d", 0, 0.5, 0.5], ["Pu", "4h", 0, 0.1665, 0.5], ["Se", "4i", 0.2356, 0, 0.6912], ["Se", "8j", 0.2268, 0.3365, 0.6905]], "relaxed_in": "r²SCAN+rVV10", "starting_structure": "a calculated one from the Alexandria database"}, "values": {"sites": {"Cs1": {"Vzz_1e21_V_per_m2": -12.9, "asymmetry": 0.01, "Vzz_axis": "at 43° to its shortest bond (to Se)", "isotope": "133Cs", "quadrupole_coupling_size_MHz": 1.07, "highest_NQR_line_MHz": 0.23}, "Cs2": {"Vzz_1e21_V_per_m2": -12.8, "asymmetry": 0.01, "Vzz_axis": "at 42° to its shortest bond (to Se)", "isotope": "133Cs", "quadrupole_coupling_size_MHz": 1.06, "highest_NQR_line_MHz": 0.228}, "Th": {"Vzz_1e21_V_per_m2": 10.1, "asymmetry": 0.16, "isotope": "229Th", "quadrupole_coupling_size_MHz": 760, "highest_NQR_line_MHz": 227}, "Pu": {"Vzz_1e21_V_per_m2": null}, "Se1": {"Vzz_1e21_V_per_m2": 0.82, "asymmetry": 0.67}, "Se2": {"Vzz_1e21_V_per_m2": -1.11, "asymmetry": 0.12}}}, "ground_state": {"method": "r²SCAN+rVV10", "program": "dft", "energy_above_hull_meV_per_atom": 0, "magnetic_order": "ferromagnetic", "kind_of_order_is_decided_in_this_method": false}, "notes_on_the_results": {"notes": ["In 10²¹ V/m², Vzz comes out as +10.2 (asymmetry 0.12) at Pu. That isn't given as a value, since the f shell may be partly filled, and this calculation can't be relied on for which of its orbitals are filled.", "At Th, Se1 and Se2, a coarser mesh of k-points may change the gradient by up to a quarter, or by 0.04 × 10²¹ V/m² where it is small.", "The remaining notes are on the crystal's structure and ground state.", "The magnetic order is undecided, since the states that were compared may fill their orbitals differently.", "The ground state's Fermi level lies about 0.1 eV above a gap of about 0.3 eV, with 1 electron between them for every 12 atoms. DFT can miss strong correlation in the 5f bands of plutonium, so the real states at the Fermi level may be quite different."]}, "run_times": {"this_property": ["r²SCAN+rVV10 single point with electric field gradients, with its SCF unconverged (12 atoms, 480 k-points, spin-polarised): 18 min on 16 vCPUs (Intel Xeon).", "r²SCAN+rVV10 single point with electric field gradients (12 atoms, 480 k-points, spin-polarised): 21 min on 32 vCPUs (Intel Xeon).", "r²SCAN+rVV10 single point with electric field gradients (12 atoms, 245 k-points, spin-polarised): 26 min on 16 vCPUs (Intel Xeon).", "Together these used 23 vCPU-hours."]}}